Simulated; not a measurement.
{"formula": "Y3RhPt2InSn2", "space_group": "Amm2", "property": "electric field gradients and quadrupole couplings", "method": {"name": "r²SCAN", "program": "dft", "known_error": "These runs use's own PAW data, which differ from the ground state's."}, "notes": ["The gradients are for atoms at rest. Vzz is the tensor's principal value of largest size. A coupling is the size of eQVzz/h, for the isotope's tabulated quadrupole moment Q (Stone, IAEA, INDC(NDS)-0833, 2021). A site's number counts its element's sites in the structure's order.", "Spin–orbit coupling is left out, which can move the gradients at and beside Pt, In and Sn. In our tests it moved some heavy elements' by next to nothing, and Bi's in Bi₂Se₃ by over half.", "At Y1, Y2, Rh, In and Sn, a coarser mesh of k-points may change the gradient by up to a quarter, or by 0.04 × 10²¹ V/m² where it is small.", "We haven't compared a gradient at Pt with measurement, so the known error doesn't cover it."], "values": {"sites": {"Y1": {"Vzz_1e21_V_per_m2": 2.16, "asymmetry": 0.26}, "Y2": {"Vzz_1e21_V_per_m2": 3.23, "asymmetry": 0.01}, "Rh": {"Vzz_1e21_V_per_m2": 8.31, "asymmetry": 0.15}, "Pt": {"Vzz_1e21_V_per_m2": 42.5, "asymmetry": 0.12, "Vzz_axis": "along a"}, "In": {"Vzz_1e21_V_per_m2": -4.23, "asymmetry": 0.48, "isotope": "115In", "quadrupole_coupling_size_MHz": 79.0, "highest_NQR_line_MHz": 12.9}, "Sn": {"Vzz_1e21_V_per_m2": -2.97, "asymmetry": 0.13}}}, "structure": {"cell": {"a": 3.815, "b": 13.239, "c": 7.616}, "sites": [["Y", "2a", 0, 0, 0], ["Y", "4d", 0, 0.2019, 0.3868], ["Rh", "2a", 0, 0, 0.6008], ["Pt", "4e", 0.5, 0.1672, 0.0901], ["In", "2b", 0.5, 0, 0.3337], ["Sn", "4e", 0.5, 0.1291, 0.7187]], "relaxed_in": "r²SCAN", "starting_structure": "a calculated one from the Open Quantum Materials Database"}, "ground_state": {"method": "r²SCAN", "program": "dft", "energy_above_hull_meV_per_atom": 0, "magnetic_order": "none"}, "notes_on_the_results": {"notes": ["By Löwdin's projections in the DFT code, Pt's d orbitals hold 9.04 electrons, and dxy + dx²−y² − (dxz + dyz)/2 − dz² is −0.02, with z along the axis of Vzz. These counts move charge from anions to cations, so they compare only between sites with like neighbours, and to about 0.03 electron. A positive imbalance makes Vzz more positive, but uneven p orbitals, which aren't counted, often outweigh it.", "The gradient at Pt is what is left of large parts that cancel."]}, "run_times": {"this_property": ["r²SCAN single point with electric field gradients (9 atoms, 2,048 k-points): 4.7 min on 4 vCPUs (Intel Xeon).", "r²SCAN single point with electric field gradients on a coarser k-mesh as a check (9 atoms, 1,040 k-points): 84 s on 4 vCPUs (Intel Xeon).", "r²SCAN single point (9 atoms, 480 k-points): 52 s on 4 vCPUs (AMD EPYC).", "Together these used 28 vCPU-minutes."]}}